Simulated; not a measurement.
{"formula": "LaMgPt4", "space_group": "F-43m", "property": "relaxed structure and formation energy", "method": {"name": "r²SCAN", "program": "our DFT code", "known_error": "On alloys and other crystals with few anions or none in our tests, it missed measured formation enthalpies by 0.05 eV per atom and volumes by 1.5% on average. Its competing phases and elements may have used any of our builds. Put on one zero, their energies agreed within 0.13 meV per atom in nine of ten, but about one magnetic run in fifty ended in another state."}, "notes": ["A learned potential took the relaxation's first steps, and DFT finished it. No distortion of lower symmetry was looked for, except any that an order of spins or orbitals brings, so the crystal may be unstable against one.", "The values with spin–orbit coupling rest on a further run, with no atom moved. All the others leave it out. In our tests on six compounds, our DFT code and VASP differed by 0.01 eV per atom on average in the coupling's effect on the formation energy.", "The hull is built from a list of measured and predicted phases of these elements, in the same method. Most of those were relaxed by a learned potential and then loosely by DFT, which in a few left the potential's cell as it was.", "In our tests the cohesive energies of 22 transition metals missed by 0.4 eV per atom on average, and a compound carries its elements' errors in proportion.", "The states at the Fermi level are averaged over about 0.1 eV.", "The formation energy is relative to double hcp La, hcp Mg and fcc Pt.", "Our list of phases has no other structure of this formula, so none was compared."], "caution": "Some of these results are doubtful; see the notes after them.", "structure": {"cell": {"a": 7.652}, "sites": [["La", "4a", 0, 0, 0], ["Mg", "4c", 0.25, 0.25, 0.25], ["Pt", "16e", 0.624, 0.624, 0.624]], "relaxed_in": "r²SCAN", "before_relaxation": {"source": "a calculated one from the Alexandria database", "space_group": "F-43m", "cell": {"a": 7.7}, "sites": [["La", "4a", 0, 0, 0], ["Mg", "4c", 0.25, 0.25, 0.25], ["Pt", "16e", 0.6241, 0.6241, 0.6241]]}}, "values": {"formation_energy_eV_per_atom": -0.965, "energy_above_hull_meV_per_atom": 22, "cohesive_energy_eV_per_atom": 5.69, "band_gap_eV": 0.0, "states_at_fermi_level_per_eV_per_atom": 0.4, "unenhanced_sommerfeld_coefficient_mJ_per_K2_per_mol_of_atoms": 0.95, "density_g_per_cm3": 13.99, "volume_Å3_per_atom": 18.67, "magnetic_order": "none", "formation_energy_with_spin_orbit_eV_per_atom": -0.94, "band_gap_with_spin_orbit_eV": 0.0, "states_at_fermi_level_with_spin_orbit_per_eV_per_atom": 0.56, "dimensions_of_bonding": 3, "is_polar": false, "nearest_neighbours_Å": {"Pt–Pt": 2.68, "La–Pt": 3.17, "Mg–Pt": 3.17}, "neighbours": {"La": "12 Pt at 3.17 Å and 4 Mg at 3.31 Å", "Mg": "12 Pt at 3.17 Å and 4 La at 3.31 Å", "Pt": "6 Pt (3 at 2.68 and 3 at 2.73 Å), 3 Mg at 3.17 Å and 3 La at 3.17 Å [icosahedron]"}, "lowest_mixture_of_other_formulas": [{"formula": "La2Pt7", "space_group": "R-3m", "share_of_atoms": 0.441, "formation_energy_eV_per_atom": -0.962, "structure_is_by_analogy": true}, {"formula": "MgPt", "space_group": "P4/mmm", "share_of_atoms": 0.333, "formation_energy_eV_per_atom": -0.912, "structure_is_by_analogy": true}, {"formula": "La7Pt16", "space_group": "I-42m", "share_of_atoms": 0.226, "formation_energy_eV_per_atom": -1.148, "structure_is_by_analogy": true}], "energy_above_that_mixture_meV_per_atom": 22}, "notes_on_the_results": {"notes": ["The relaxed crystal is itself among the listed phases, one built by analogy with a form of LaMgNi₄.", "No lower state came from starting with parallel spins.", "Spin–orbit coupling's change in the states at the Fermi level is so large that it may come from a sharp peak in the density of states, and is then unreliable."]}, "run_times": {"relaxation_and_ground_state": ["The learned potential PET-MAD, first guess at the structure, which DFT may not use (6 atoms): 8 s on 4 vCPUs (AMD EPYC).", "Our DFT code, r²SCAN single point, 5 runs (6 atoms): from 5 s (7×7×7 k-mesh, light settings) to 9 s (5×5×5 k-mesh, spin-polarised) on 4 vCPUs (AMD EPYC), summing to 36 s.", "Our DFT code, r²SCAN relaxation (6 atoms, 7×7×7 k-mesh, 5 steps): 10 s on 4 vCPUs (AMD EPYC).", "Our DFT code, r²SCAN single point with band energies (6 atoms, 432 k-points, bands at 72 k-points): 10 s on 4 vCPUs (AMD EPYC).", "Our DFT code, r²SCAN single point with density of states (6 atoms, 6×6×6 k-mesh, 12×12×12 k-mesh for the density of states): 11 s on 4 vCPUs (AMD EPYC).", "Our DFT code, r²SCAN+SOC single point with density of states (6 atoms, 6×6×6 k-mesh, 12×12×12 k-mesh for the density of states): 10 s on 16 vCPUs (AMD EPYC).", "Together these used 7.7 vCPU-minutes."]}}